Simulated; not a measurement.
{"formula": "AgCd2AlS4", "space_group": "I-42m", "property": "point defect", "of": {"defect": "Li on Cd's site"}, "method": {"name": "HSE06 supercell at one k-point, with the atoms held where r²SCAN left them after a search in PBEsol, and corrected for its size", "program": "VASP 6.6.1, with our DFT code for the band gap and the permittivities, and pydefect 0.10.1 for the correction", "known_error": "Only two deep acceptors' levels were checked, which were 0.06 and 0.13 eV deeper than measured; it binds localised holes less deeply than our study in r²SCAN, by up to 2 eV in the widest gaps."}, "notes": ["Charges from +1 to −1 were calculated, in a supercell of 48 atoms whose images lie 10.7 Å apart. There, at one mean-value k-point, away from Γ, VASP relaxed ten defect structures with PBEsol, and then, with r²SCAN, the best at each charge that the defect held. A relaxation stops, often at its first step in the second functional, once it is predicted to gain under 4 meV more in the first or 8 meV in the second, and that gain is counted. One that runs out of steps may have up to 50 meV left. The size correction (after Kumagai and Oba) uses a static permittivity of 8.3 to 8.6 by axis.", "Only the nearest neighbours are listed, so longer bonds may be left out.", "The remaining notes are on the crystal's structure and ground state.", "r²SCAN puts Cu's and Ag's filled d levels too high, so such a compound's gap is typically 0.6 to 1.1 eV too narrow, and can close."], "caution": "Some of these results are doubtful; see the notes after them.", "values": {"host_band_gap_eV": 2.47, "stable_charges": [0, -1], "further_charges_may_be_stable": true, "transition_levels": [{"charges": "0/-1", "above_valence_band_eV": 0.37, "below_conduction_band_eV": 2.1}]}, "structure": {"cell": {"a": 5.818, "c": 10.997}, "sites": [["Ag", "2a", 0, 0, 0], ["Cd", "4d", 0, 0.5, 0.25], ["Al", "2b", 0, 0, 0.5], ["S", "8i", 0.2271, 0.2271, 0.3843]], "relaxed_in": "r²SCAN", "starting_structure": "a calculated one, made by putting other elements into a structure from the Materials Project or the Crystallography Open Database and relaxing it with the learned potential PET-OMat"}, "ground_state": {"method": "r²SCAN", "program": "our DFT code", "energy_above_hull_meV_per_atom": 0, "magnetic_order": "none"}, "notes_on_the_results": {"notes": ["VASP then ran HSE06 on three of the defect's structures and on the perfect cell, with the atoms held. Those are the states that were stable in r²SCAN or might become so, and the hybrid hasn't tested any other charge. The valence-band top is the perfect cell's highest level, moved by r²SCAN's step from its k-point to the true top, and the gap of 2.5 eV is HSE06's by our DFT code.", "As the Fermi level rises through the gap, the defect's charge goes from 0 to −1. (0/−1) lies 0.37 eV above the valence-band top and 2.10 eV below the conduction-band bottom. No positive state was found to be stable in the gap (but no starting structure put a second hole into the first one's distortion).", "Counting from the valence-band top, the study from r²SCAN's energies, in the same gap, has (0/−1) at 0.61 eV. That study's energy at a charge of 0 isn't plain r²SCAN's, whose self-interaction tends to spread a carrier. The trapped hole's energy is taken from its orbital, as calculated in the same structure without that carrier.", "At a charge of −1, it has 4 S at 2.46 Å, where Cd had 4 S at 2.54 Å. At a charge of 0, with one unpaired electron and 50% of the atoms' spin on one Ag and two S, it has 4 S at 2.43 to 2.59 Å, where Cd had 4 S at 2.54 Å.", "With self-interaction taken out, the study in r²SCAN traps a hole 0.61 eV from the valence-band top, at a charge of 0. Methods can differ by half an eV or more on such a carrier, even on one structure.", "HSE06 often makes so wide a gap too narrow, by a few tenths of an eV or, in the widest, by over 2 eV, so levels may lie further from one edge or both than is given, and one just inside the true gap may be missed."]}, "run_times": {"this_property": ["Our DFT code, r²SCAN single point (8 atoms, 75 k-points): 7 s on 4 vCPUs (AMD EPYC).", "Our DFT code, HSE06 single point with band energies (8 atoms, 75 k-points, bands at 2 k-points): 58 s on 16 vCPUs (AMD EPYC).", "Our DFT code, r²SCAN single point with band energies (8 atoms, 5×5×5 k-mesh, bands at 4 k-points): 8 s on 4 vCPUs (AMD EPYC).", "Our DFT code, r²SCAN DFPT Γ-point phonons, permittivity and Born charges with their ground state (8 atoms, 75 k-points, further k-points of its own for the field's response): 75 s on 4 vCPUs (Intel Xeon 6975P-C).", "pydefect, finite-size charge corrections, 15 runs: 2 to 3 s each on 4 vCPUs (AMD EPYC), summing to 32 s.", "Its runs, timed or not, include those on the perfect crystal, and the semilocal search for the defect's structures."]}}